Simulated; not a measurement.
{"material": "amorphous Si₅₂N₂₃H₁₈B₇ at 2.011 g/cm³", "nominal_atomic_percent": {"B": 7.0, "H": 18.0, "N": 23.0, "Si": 52.0}, "how_its_cells_were_made": "Learned potentials (NEPs) cooled 6 melts of about 114 atoms (starting temperature 3000 to 3400 K) at 6.5 to 28 K/ps, at the stated density. Of several coolings of each, the amorphous one of lowest energy was annealed by the learned potential PET-MAD. The amorphous ones were 4 from NEP89 and 2 from the NEP fitted to PBEsol. VASP, in r²SCAN+rVV10 without spin, then relaxed each glass's atoms at 0 K. Springs hindered gas molecules from forming while it was hot. The density is an input. So fast a quench leaves far more dangling bonds than a real film has, and the composition may really crystallise or unmix.", "cells": 6, "density": {"method": "It's an input.", "g_per_cm3": 2.01}, "pressure": {"method": "The static pressure at that density, in r²SCAN+rVV10 by our DFT code.", "known_error": "It was within 1.5 GPa of VASP's in 19 films. It depends on the quench, and isn't a prediction of a deposited film's stress.", "gpa": -1.7}, "thermal_conductivity": {"method": "Calculated by the harmonic theory of Allen and Feldman, in r²SCAN+rVV10 without spin, by our plane-wave PAW DFT code. That relaxed each cell's atoms again at its volume, to 0.003 eV/Å, and found its force constants by perturbation theory, at 500 eV and the k-point (¼, ¼, ¼). They were interpolated to 4×4×4 wavevectors, with the long-ranged forces of the Born charges. Those forces are left out in cells 1, 2, 5 and 6, and the levels there are smeared by 0.05 eV. A mode's diffusivity sums its couplings to the others by the heat flux, and we gave that sum's delta function a Gaussian's standard deviation of 1.3 meV, which is four spacings of the lower half of the modes. The modes have Bose–Einstein statistics, and the structure is frozen at every temperature. Anharmonicity, the long free paths of sound waves, any electrons' heat and a film's interfaces are left out.", "known_error": "It failed its check, and can read far too low. For 17 films of silicon nitride, silicon and carbon at room temperature, it gave a median 0.7 of the measured value, and 0.4 to 1.0 for eight in ten. It told them apart no better than one constant does. Hydrogenated silicon came out at a third of the measured value, and a bulk diamond-like carbon at under a tenth. Three carbon films read 0.8 to 1.5 at room temperature, and 0.4 to 0.9 at 100 K.", "numerical_tests": "In tests on ten networks' cells, more k-points moved the value at 300 K by 1% or less, and the Born charges' forces by up to 3%. Twice the atoms raised silicon's by 11%. VASP's force constants, with our own sum, agreed within about 1% in one cell.", "cautions": ["Some of these results are doubtful; see the notes after them."], "at_300_k_w_per_m_k": 0.607, "its_standard_error_over_the_cells": 0.005, "by_cell_at_300_k_w_per_m_k": {"1": 0.602, "2": 0.623, "3": 0.612, "4": 0.586, "5": 0.615, "6": 0.604}, "thermal_diffusivity_at_300_k_mm2_per_s": 0.374, "by_temperature_w_per_m_k": {"100 K": 0.332, "150 K": 0.453, "200 K": 0.527, "250 K": 0.575, "300 K": 0.607, "400 K": 0.645, "500 K": 0.665, "600 K": 0.677}, "notes_on_the_results": {"cautions": ["In cells 1, 2, 3 and 4, halving or doubling the Gaussian changes the value at 100 K by 10 to 11%.", "Cell 1: Its response to a field was very uneven, or off by over 10% by the program's estimate, so it was run again without the field.", "Cell 4: It had an imaginary mode of 29.7 cm⁻¹ at Γ, and was pushed along that and relaxed again.", "Cell 6: Its response to a field was very uneven, or off by over 10% by the program's estimate, so it was run again without the field."]}}, "minimum_thermal_conductivity": {"method": "Cahill and Pohl's formula, for comparison, with the speeds of sound from Voigt's averages of VASP's r²SCAN+rVV10 elastic constants. For those a learned potential proposed how the ions follow a strain.", "known_error": "For 17 films, the value at 300 K was a median 0.75 of the measured one, and 0.55 to 1.5 for eight in ten. It told them apart no better than one constant does.", "longitudinal_and_transverse_speeds_km_per_s": [7.16, 4.25], "at_300_k_w_per_m_k": 1.1, "at_high_temperature_w_per_m_k": 1.4}, "thermodynamics": {"method": "Our harmonic sums over the same r²SCAN+rVV10 modes of our DFT code, at constant volume.", "known_error": "They weren't checked against measurements. They leave out anharmonicity, expansion, the glass transition and the configurational entropy.", "heat_capacity_j_per_g_k": {"100 K": 0.277, "150 K": 0.452, "200 K": 0.597, "250 K": 0.714, "300 K": 0.807, "400 K": 0.941, "500 K": 1.03, "600 K": 1.09}, "vibrational_entropy_at_300_k_j_per_k_and_mole_of_atoms": 13.9, "zero_point_energy_mev_per_atom": 114.0}, "vibrations": {"method": "Our sums over the same harmonic r²SCAN+rVV10 modes and Allen–Feldman diffusivities of our DFT code, with the cells pooled. A participation ratio is 1 where all atoms share a mode's energy equally.", "known_error": "They weren't checked against measurements. In four cells of various glasses, VASP's wavenumbers agreed within about 5 cm⁻¹ (root mean square). So small a cell describes the lowest band poorly, and overstates a localised mode's participation ratio.", "columns": ["per cent of the modes", "their mean diffusivity in mm²/s", "per cent of the conductivity at 300 K", "their mean participation ratio at Γ", "per cent of the infrared intensity at Γ, by the Born charges of cells 3 and 4"], "by_wavenumber_per_cm": {"0 to 200": [17.7, 0.686, 51.9, 0.35, 0.9], "200 to 400": [25.4, 0.388, 36.9, 0.38, 3.1], "400 to 600": [20.9, 0.15, 9.3, 0.23, 7.1], "600 to 800": [11.6, 0.056, 1.2, 0.1, 18.5], "800 to 1000": [10.8, 0.05, 0.6, 0.09, 32.1], "1000 to 1200": [4.4, 0.022, 0.1, 0.05, 9.0], "1200 to 1400": [2.7, 0.021, 0.0, 0.05, 21.9], "1400 to 1600": [0.3, 0.012, 0.0, 0.04, 0.6], "1600 to 1800": [0.1, 0.0, 0.0, 0.02, 0.0], "1800 to 2000": [0.1, 0.0, 0.0, 0.02, 0.0], "2000 to 2200": [2.9, 0.001, 0.0, 0.01, 4.3], "2200 to 2400": [1.0, 0.001, 0.0, 0.01, 1.2], "2400 to 2600": [1.0, 0.0, 0.0, 0.01, 1.1], "2600 to 2800": [0.1, 0.0, 0.0, 0.01, 0.2], "3400 to 3600": [0.7, 0.0, 0.0, 0.01, 0.0]}}, "run_times": ["r²SCAN+rVV10 relaxation, perturbation theory with a field and Allen–Feldman sums in our DFT code, 4 runs (112 to 116 atoms): 1,559 to 3,562 s each on 16 vCPUs (AMD EPYC).", "r²SCAN+rVV10 relaxation, perturbation theory and Allen–Feldman sums in our DFT code, 4 runs (112 to 116 atoms): 1,390 to 2,015 s each on 16 vCPUs (AMD EPYC)."]}